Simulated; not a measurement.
{"formula": "Ca3GeO", "space_group": "Pm-3m", "property": "Seebeck coefficient against doping and temperature", "of": {"carriers": "holes"}, "method": {"name": "Boltzmann equation at a constant relaxation time, on r²SCAN's bands with spin–orbit coupling", "program": "The DFT code and BoltzTraP2 26.3.1", "known_error": "In our tests on 18 doped crystals with gaps under 1 eV in r²SCAN, it missed 76 measured coefficients by 24 μV/K in the median, and nine in ten by under 100."}, "notes": ["BoltzTraP2 interpolated the bands from 83 k-points that symmetry leaves distinct, and misses further points near the edges by about 1 meV.", "Each mass is that of one parabolic band with as many holes and the same conductivity or Seebeck coefficient. Those are of the holes alone, and count the undoped crystal's own among them.", "While one sign of carrier conducts, the coefficient depends on how the relaxation time changes with energy, and not on its length. The second set of values has scattering in proportion to the density of states, which in doped crystals missed measurements by more, nearly always falling short, and sometimes had the wrong sign.", "Doping only moves the Fermi level in the static crystal's bands, which is crude at 10²¹ per cm³. Phonon drag and polarons are left out, and whether the crystal can be so doped or so heated isn't calculated.", "The remaining notes are on the crystal's structure and ground state.", "A measured crystal that otherwise matches it is reported with a distortion to a lower symmetry, which the calculated one lacks."], "caution": "Some of these results are doubtful; see the notes after them.", "values": {"net_doping_per_cm3": [1e+18, 1e+19, 1e+20, 1e+21], "seebeck_coefficient_microvolt_per_K": {"300 K": [284, 133, 59, null], "600 K": [93, 219, 110, null], "900 K": [51, 159, 154, null]}, "seebeck_coefficient_with_scattering_by_density_of_states_microvolt_per_K": {"300 K": [210, 61, 16, null], "600 K": [101, 125, 34, null], "900 K": [56, 99, 57, null]}, "conductivity_over_relaxation_time_1e18_per_ohm_m_s": {"300 K": [0.23, 2.0, 14, null], "600 K": [0.61, 1.8, 13, null], "900 K": [2.0, 2.4, 12, null]}, "undoped_seebeck_coefficient_microvolt_per_K": {"300 K": -23, "600 K": 14, "900 K": 34}, "undoped_seebeck_coefficient_with_scattering_by_density_of_states_microvolt_per_K": {"300 K": 90, "600 K": 59, "900 K": 48}, "undoped_conductivity_over_relaxation_time_1e18_per_ohm_m_s": {"300 K": 0.035, "600 K": 0.58, "900 K": 2.0}, "undoped_carriers_of_each_sign_per_cm3": {"300 K": 7.3e+16, "600 K": 1.7e+18, "900 K": 7.5e+18}, "fermi_level_below_the_valence_band_top_eV": {"300 K": [-0.01, 0.07, 0.24, null], "600 K": [-0.06, 0.03, 0.22, null], "900 K": [-0.07, -0.02, 0.18, null]}, "conductivity_mass_in_electron_masses": {"300 K": [0.12, 0.14, 0.2, null], "600 K": [0.16, 0.17, 0.21, null], "900 K": [0.19, 0.2, 0.23, null]}, "seebeck_mass_in_electron_masses": {"300 K": [0.2, 0.24, 0.43, null], "600 K": [0.29, 0.31, 0.44, null], "900 K": [0.37, 0.38, 0.47, null]}, "highest_power_factor_over_relaxation_time_1e10_W_per_m_K2_s": {"300 K": 5.0, "600 K": 16, "900 K": 32}, "doping_at_that_power_factor_per_cm3": {"300 K": 9e+19, "600 K": 1e+20, "900 K": 3e+20}, "seebeck_coefficient_at_that_power_factor_microvolt_per_K": {"300 K": 61, "600 K": 101, "900 K": 106}, "with_a_coefficient_of_at_least_100_microvolt_per_K": {"highest_power_factor_over_relaxation_time_1e10_W_per_m_K2_s": {"300 K": 3.9}, "doping_at_that_power_factor_per_cm3": {"300 K": 2e+19}, "seebeck_coefficient_at_that_power_factor_microvolt_per_K": {"300 K": 101}}, "gap_of_these_bands_eV": 0.19}, "structure": {"cell": {"a": 4.704}, "sites": [["Ca", "3c", 0, 0.5, 0.5], ["Ge", "1a", 0, 0, 0], ["O", "1b", 0.5, 0.5, 0.5]], "relaxed_in": "r²SCAN", "starting_structure": "a calculated one from the Materials Project"}, "ground_state": {"method": "r²SCAN", "program": "dft", "energy_above_hull_meV_per_atom": 0, "magnetic_order": "none"}, "notes_on_the_results": {"notes": ["The undoped crystal's own electrons and holes change the coefficient by 10 μV/K or more up to 10¹⁹ per cm³ at 600 K and up to 10¹⁹ at 900 K, and the second set's often at heavier doping and lower temperature too. Those values hang on the gap, and on giving electrons and holes the same relaxation time. r²SCAN usually makes a gap too narrow. HSE06 gives these bands a gap of 0.44 eV.", "The bands have a gap of 0.19 eV, against a gap of 0.24 eV without spin–orbit coupling.", "Within 0.3 eV of their top, the valence bands have maxima at Γ (one valley, shared by 2 bands) and at Γ (one valley, 0.16 eV lower).", "The undoped values hang on the gap, and the coefficient above all on the assumption that electrons and holes have the same relaxation time. At 300 K the two sets disagree even in its sign, so the bands alone don't settle it. At 300 K they hold only for a perfect crystal, since a real one's defects can outnumber so few carriers.", "A null Seebeck coefficient at one doping is where the Fermi level would lie over 0.5 eV beyond the gap, which wasn't calculated.", "The highest power factor is sought among the dopings of 10¹⁷ to 10²¹ per cm³ that give the coefficient the carriers' own sign, and leave the Fermi level within 0.5 eV of the gap. At 300 K its coefficient is under 100 μV/K in size, so the carriers' own conduction of heat would leave a poor thermoelectric.", "The remaining notes are on the crystal's structure and ground state.", "In r²SCAN, a gap as narrow as this crystal's is often half the real one, or less."]}, "run_times": {"this_property": ["r²SCAN+SOC single point with band energies, 4 runs (5 atoms, 256 k-points): from 11 s (bands at 17 k-points) to 17 s (bands at 35 k-points) on 4 vCPUs (AMD EPYC), summing to 57 s.", "BoltzTraP2, band interpolation and Boltzmann transport (5 atoms, 8 bands, 83 irreducible k-points): 10 s on 4 vCPUs (Intel Xeon).", "BoltzTraP2, band interpolation and search for valleys (5 atoms, 8 bands, 83 irreducible k-points): 17 s on 4 vCPUs (Intel Xeon).", "Together these used 5.6 vCPU-minutes."]}}